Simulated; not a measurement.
{"formula": "TbGa2", "space_group": "P6/mmm", "property": "barrier to an atom's migration", "of": {"atom": "Ga", "mechanism": "vacancy", "path": "the easiest that leads in all three directions"}, "method": {"name": "r²SCAN in a supercell, on paths from nudged elastic bands in the learned potential PET-OMat", "program": "Our DFT code, with UPET 0.3.1 and ASE 3.30 for the paths", "known_error": ""}, "notes": ["The barrier is the least energy, above the lowest form of one isolated vacancy, at which the hops that were found join into one network in three directions. The energy to make the vacancy, its binding to other defects, and zero-point motion are left out.", "The supercell has 54 atoms and repeats every 11.0 Å, with the crystal's lattice held. The vacancy is neutral, since the crystal is a metal.", "The potential's own figures come from structures that the learned potential PET-OMat relaxed and DFT didn't. The potential was trained on PBE.", "The search follows a limited number of forms and hops, and can miss a lower path.", "Fixed settings of the search for hops, unless a run says otherwise: BFGS relaxes the defect's forms to 0.015 eV/Å or for 150 steps, whichever comes first. Each hop is first relaxed halfway along, in up to 5 of the roomiest ways past the atoms in between. Only hops that may bear on a barrier, and a few more, get a band, by one of those ways. Another way gets one only if its middle lies below that band's top, so a lower way can be missed. A band starts with 5 to 9 images between its ends, and has springs of 1 eV/Å² and the improved tangent. FIRE moves it to 0.3 eV/Å or for 25 steps, and then, with its top image climbing and looser limits for the others, to 0.04 eV/Å or for 80 steps. A band that passes a resting place is split there. A top image that hasn't settled is then moved on its own, by BFGS. A hop is given up if its ends relax to other places, if over 0.12 eV/Å is left on its top image, or if an atom jumps over 2.2 Å between images. In a larger cell BFGS relaxes each form and saddle to 0.01 eV/Å or for 110 steps, with a saddle kept from moving along its unstable mode, or along its band if none is found. It counts as lost there if its fastest atom's distance to one of its 4 nearest neighbours changes by over 0.3 Å. Any band still running 120 minutes into the search is stopped, and so is any relaxation at 180 minutes.", "Fixed settings of the denser bands in PET-OMat: up to 12 hops that still have no saddle, and may decide the easiest path or the barrier that was asked for, get such bands from two starts, and keep the lower. Those have 7 to 35 images between their ends, whatever number the run has set, and springs of 5 eV/Å². FIRE moves them whole for up to 250 steps, and only then do their top images climb, by BFGS. They are given up 220 minutes into the search, and in this potential the search's other two limits on time are 180 minutes longer than usual.", "Fixed settings of DFT's correction of a hop: it takes up to 10 quasi-Newton steps, which start from the potential's force constants and move no atom over 0.2 Å. They end once the next is predicted to change the energy by under 0.02 eV, or 0.06 after the last that is allowed, and that change is added. A saddle whose first forces reach 0.15 eV/Å (rms) is also tested by a step off it, if any step is left.", "The remaining notes are on the crystal's structure and ground state.", "Tb is calculated as trivalent, with its 4f electrons held in the core, so their moment and levels are left out. Its PAW file is pslibrary's, regenerated with an added f projector that was set by agreement with VASP."], "caution": "Some of these results are doubtful; see the notes after them.", "values": {"barrier_in_all_three_directions_eV": 1.55, "hops_calculated_in_DFT": [{"between": "two Ga sites", "length_Å": 4.13, "direction": "along c", "saddle_above_the_lowest_form_eV": 1.55}], "neighbours_of_the_moving_atom": {"at_the_limiting_saddle": "3 Tb at 2.77 Å and 6 Ga at 2.87 to 2.92 Å", "nearest_other_atom_there": "Ga at 4.58 Å", "nearest_Tb_there_had_they_not_moved": "2.41 Å", "nearest_Tb_when_it_is_on_its_lattice_site": "6 at 3.18 Å"}, "by_the_learned_potential_alone": {"barrier_in_all_three_directions_without_size_correction_eV": 0.85, "energies_along_the_limiting_hop_without_size_correction_eV": [0.02, 0.16, 0.48, 0.77, 0.85, 0.74, 0.42, 0.11, 0.02], "limiting_hop_bows_by_Å": 0.0}}, "structure": {"cell": {"a": 4.178, "c": 4.134}, "sites": [["Tb", "1a", 0, 0, 0], ["Ga", "2d", "1/3", "2/3", 0.5]], "relaxed_in": "r²SCAN", "starting_structure": "a measured one from the Crystallography Open Database"}, "ground_state": {"method": "r²SCAN", "program": "our DFT code", "energy_above_hull_meV_per_atom": 0, "magnetic_order_without_4f_moments": "none"}, "notes_on_the_results": {"notes": ["The path also needs 1 other kind of hop, with a lower saddle, which this calculation left to the potential. Only hops between Ga's own sites were tried, though in an alloy a path through another element's may be lower.", "The barrier isn't corrected for the strain between the defect and its periodic copies, which is often worth 0.1 eV. The potential's correction, from a cell of 324 atoms (18.1 Å), wasn't applied, since the potential misses r²SCAN's energy for a form or saddle here by over 0.2 eV. The potential's own barrier is about the same in both cells, at 0.85 and 0.87 eV.", "On the potential's vacancy and saddle, r²SCAN found forces of 0.08 eV/Å (rms). Relaxing them in r²SCAN moved atoms by up to 0.19 Å. That took 3 steps for the vacancy and 1 step for the saddle.", "Of 5 candidate hops, the potential has a finished band for 3. With no correction for the cell's size, it has the limiting hop's top at 0.85 eV. The lowest hop that this calculation left to the potential is one of 2.41 Å along ⟨1 −1 0⟩, with its top at 0.18 eV. Those with no finished band include one of 4.79 Å, whose roughly relaxed middle lies at 2.43 eV.", "The easiest path, which crosses the crystal in the ab plane, takes 0.48 eV with a size correction, by a calculation that rests partly on structures which only the potential relaxed.", "To the potential this lattice is squeezed, with a mean pressure of 1.6 GPa, which can shift its own values.", "In the supercell the potential has 0.18 eV for the saddle that limits its own easiest path, and on the same structures, with no atom moved, a second potential, MACE-MPA-0, has 0.15 eV."]}, "run_times": {"this_property": ["The learned potential PET-OMat, relaxations and nudged elastic bands for a vacancy's hops, then single points of the smaller cell in MACE-MPA-0 (53 atoms, at least 3 paths, minima and saddles relaxed again with 323 atoms): 26 min on 16 vCPUs (Intel Xeon).", "The learned potential PET-OMat, finite-difference Hessian to precondition DFT's steps, 2 runs (53 atoms): 43 to 45 s each on 4 vCPUs (AMD EPYC).", "Our DFT code, r²SCAN single point, 6 runs (53 atoms, 4×4×4 k-mesh): 33 s to 1.8 min each on 16 vCPUs, summing to 6.3 min.", "Together these used 8.6 vCPU-hours."]}}